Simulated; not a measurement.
{"formula": "YbS", "space_group": "Fm-3m", "property": "relaxed structure and ground state", "method": {"name": "rev-vdW-DF2", "program": "VASP 6.6.1", "in_general": "The crystal is relaxed with density functional theory in VASP, a plane-wave PAW code, using rev-vdW-DF2, a nonlocal van der Waals functional, with spin. DFT starts from a learned potential's guess (PET-MAD or PET-OMat) where that lies near the starting structure, and from the starting structure too where the guess goes far. A few collinear magnetic orders are tried wherever a moment survives, and the relaxation keeps the starting symmetry unless such an order lowers it. All this is at 0 K, for perfectly ordered crystals, without zero-point energy, spin–orbit coupling or a Hubbard U. VASP gives the energies, forces and stresses, and our own optimiser moves the atoms and the cell, with the stress corrected for the finite cutoff."}, "caution": "Some of these results are doubtful; see the notes after them.", "values": {"volume_Å3_per_atom": 21.12, "density_g_per_cm3": 8.06, "formation_energy_eV_per_atom": -2.247, "band_gap_eV": 0.0, "magnetic_order": "none"}, "structure": {"cell": {"a": 5.528}, "sites": [["Yb", "4a", 0, 0, 0], ["S", "4b", 0.5, 0.5, 0.5]], "relaxed_in": "rev-vdW-DF2", "starting_structure": "a measured one from the Crystallography Open Database", "before_relaxation": {"space_group": "Fm-3m", "cell": {"a": 5.677}, "sites": [["Yb", "4a", 0, 0, 0], ["S", "4b", 0.5, 0.5, 0.5]]}}, "measured": ["Measured at an unlisted temperature: a = 5.677 Å (Valence Instab. Relat. Narrow-Band Phenom., Proc. Int. Conf., page 61, 1977; COD 1538573). The relaxed volume is 7.7% smaller."], "notes_on_the_results": {"notes": ["Relaxed YbS: space group Fm-3m, 2 atoms in the primitive cell, 21.12 Å³ per atom, 8.06 g/cm³", "Neighbours: Yb has 6 S at 2.76 Å [YbS₆ octahedron]. S has 6 Yb at 2.76 Å. The shortest Yb–Yb distance is 3.91 Å.", "Formation energy: −2.247 eV per atom, from fcc Yb (space group Fm-3m) and orthorhombic S₈ (space group Fddd).", "Magnetism: no moments. No lower state came from starting with parallel spins.", "Band gap (rev-vdW-DF2): none, as the valence and conduction bands overlap, by at least 0.16 eV. The density of states at the Fermi level, averaged over about 0.1 eV, is 0.55 per eV per atom. But rev-vdW-DF2 puts ytterbium's filled 4f states too high, which often closes a gap. The electrons here nearly fill whole bands, so the real crystal may well be a semiconductor."], "on_the_method": {"caveats": ["The density of states at the Fermi level, averaged over about 0.1 eV, is 0.55 per eV per atom. But rev-vdW-DF2 puts ytterbium's filled 4f states too high, which often closes a gap."]}}, "run_times": {"this_calculation": ["VASP, rev-vdW-DF2 single point, 3 runs (2 atoms, light settings): from 11 s (1,024 k-points) to 25 s (1,024 k-points, spin-polarised) on 16 vCPUs (AMD EPYC), summing to 52 s.", "The learned potential PET-OMat, finite-difference Hessian to precondition DFT's relaxation, 2 runs (2 atoms): 9 s each on 4 vCPUs (AMD EPYC).", "VASP, rev-vdW-DF2 relaxation, 2 runs (2 atoms): 71 s (14×14×14 k-mesh, 3 steps) and 1.8 min (1,024 k-points, 5 steps) on 16 vCPUs (AMD EPYC).", "VASP, rev-vdW-DF2 single point with band energies (2 atoms, 1,024 k-points, bands at 108 k-points): 40 s on 16 vCPUs (Intel Xeon).", "Together these used 73 vCPU-minutes."]}}